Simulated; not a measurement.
{"formula": "ScCr2Pd9", "space_group": "P4/mmm", "property": "magnetocrystalline anisotropy and orbital moments", "method": {"name": "r²SCAN with spin–orbit coupling, in the projected form, by second variation, summed by tetrahedra", "program": "dft", "known_error": "On 20 ferromagnetic metals in our tests, given their measured structures and orders, it had the measured easy direction for 16 and the anisotropy constant within a factor of two for 10, but another order can reverse its sign. r²SCAN has no unique form for spins that can tilt. On 60 random magnets with small cells, in the DFT code but with smearing, older PAW data and coarser k-meshes, the spin–orbit part in its multicollinear form, which we trust less, differed from the projected form's by a median of 21%, and had the other sign for 6. In the projected form, second variation came within 10% of self-consistent runs for 56 of the 58 of those that had both."}, "notes": ["The anisotropy is for 0 K, and includes the dipolar energy. We haven't tested the orbital moments against measurements.", "The remaining notes are on the crystal's structure and ground state.", "r²SCAN puts the magnetic metals Cr, Fe and Co too low in energy beside many of their compounds, so one that has been made can seem unstable, most of all where that element is among its competing phases.", "r²SCAN can give a metal moments that are too large, or that the real one lacks, and can choose the wrong order."], "structure": {"cell": {"a": 3.92, "c": 11.781}, "sites": [["Sc", "1a", 0, 0, 0], ["Cr", "2g", 0, 0, 0.3372], ["Pd", "1c", 0.5, 0.5, 0], ["Pd", "2e", 0, 0.5, 0.5], ["Pd", "2h", 0.5, 0.5, 0.335], ["Pd", "4i", 0, 0.5, 0.1705]], "relaxed_in": "r²SCAN", "starting_structure": "a calculated one from the Alexandria database"}, "values": {"anisotropy_constant_MJ_per_m3": 0.055, "anisotropy_energy_meV_per_magnetic_atom": 0.031, "easy_axis": "c", "direction_is_clear_of_the_k_point_error": false, "orbital_moments_μB": {"spins along c": {"Cr": 0.013}, "spins along a": {"Cr": 0.011}}}, "ground_state": {"method": "r²SCAN", "program": "dft", "energy_above_hull_meV_per_atom": 3, "magnetic_order": "antiferromagnetic"}, "notes_on_the_results": {"notes": ["In the calculated order, spins are opposed in all of the Cr–Cr pairs at 3.84 Å and in all at 3.92 Å. The real crystal's pattern can be another.", "Spin–orbit coupling is added to the collinear state by second variation. In r²SCAN the spin moments within atomic spheres are Sc ±0.05, Cr ±3.46 μB.", "The easy axis comes out as c. Spins at right angles to it, along a, cost 0.0309 meV per magnetic atom more, so K = 0.055 MJ/m³, to within about 0.049 from the k-points and how they are summed. K is too near its error, so which direction is easier isn't settled.", "In meV per magnetic atom, the energy along a less that along c is made of +0.0198 from spin–orbit coupling in second variation with smearing, +0.0018 from removing the smearing and +0.0094 from the dipolar fields between the atoms (without a sample's shape). Half the change in each element's spin–orbit energy is Sc +0.0008, Cr −0.0052, Pd +0.0261. That splits what two elements cause together equally between them, and would add up to the first part if second order were exact.", "Orbital moments are means over a site's atoms, projected on orthogonalised (Löwdin) atomic orbitals, in second variation, and positive where parallel to the atom's spin.", "The dipolar part is summed over the spin density of the run without spin–orbit coupling. It leaves out each atom's field on itself, taking an atom to be all the points that lie nearest to it. With touching spheres as the atoms, it would be +0.0091 meV per magnetic atom, in place of +0.0094.", "In its projected form, r²SCAN sees the spin density only along the direction that is being tested, so a tilt of the spins away from that direction has no exchange field.", "The finest k-mesh has 1,176 points. The directions' energies are summed on it by tetrahedra, which have no smearing but converge more slowly with the k-mesh. The density, the spin and orbital moments and the elements' shares have a Gaussian smearing of 0.1 eV. The PAW data and the cutoff, of 528 eV, are the defaults of the DFT code."]}, "run_times": {"this_property": ["r²SCAN single point (24 atoms, 147 k-points, spin-polarised): 31 s on 8 vCPUs (Intel Xeon).", "NumPy and SciPy, dipolar sum over the spin density: 12 s on 8 vCPUs (Intel Xeon).", "r²SCAN single point with force-theorem magnetic anisotropy, continued from the converged state (24 atoms, 147 k-points, 1,176-point k-mesh for the non-self-consistent bands, spin-polarised): 9.0 min on 8 vCPUs (Intel Xeon).", "Together these used 78 vCPU-minutes."]}}